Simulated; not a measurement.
{"formula": "La5Bi3", "space_group": "P6_3/mcm", "property": "relaxed structure and formation energy", "method": {"name": "r²SCAN+rVV10", "program": "dft", "known_error": "On compounds with a large volume per atom in our tests, it missed measured formation enthalpies by 0.06 eV per atom and volumes by 1.7% on average. Its competing phases and elements may have used one too. Put on one zero, their energies agreed within 0.13 meV per atom in nine of ten, but about one magnetic run in fifty ended in another state."}, "notes": ["A learned potential took the relaxation's first steps, and DFT finished it. No distortion of lower symmetry was looked for, except any that an order of spins or orbitals brings, so the crystal may be unstable against one.", "The values with spin–orbit coupling rest on a further run, with no atom moved and the spins started along c. All the others leave it out. In our tests on four compounds of Pb, formation energies lay 0.12 eV per atom below measured enthalpies on average without the coupling, and 0.03 below with it.", "The hull is built from a list of measured and predicted phases of these elements, in the same method. Most of those were relaxed by a learned potential and then loosely by DFT, which in a few left the potential's cell as it was.", "Without spin–orbit coupling, which lowers free atoms of Tl, Pb, Bi and Po, the cohesive energy is too high.", "The states at the Fermi level are averaged over about 0.1 eV.", "A label such as La1 counts that element's sites, in the structure's order.", "The formation energy is relative to double hcp La and rhombohedral Bi."], "caution": "Some of these results are doubtful; see the notes after them.", "values": {"formation_energy_eV_per_atom": -1.012, "energy_above_hull_meV_per_atom": 12, "cohesive_energy_eV_per_atom": 4.61, "band_gap_eV": 0.0, "states_at_fermi_level_per_eV_per_atom": 0.72, "unenhanced_sommerfeld_coefficient_mJ_per_K2_per_mol_of_atoms": 1.71, "density_g_per_cm3": 8.06, "volume_Å3_per_atom": 34.04, "magnetic_order": "ferromagnetic", "kind_of_order_is_decided_in_this_method": false, "net_moment_μB_per_formula_unit": 1.64, "formation_energy_with_spin_orbit_eV_per_atom": -0.991, "band_gap_with_spin_orbit_eV": 0.0, "states_at_fermi_level_with_spin_orbit_per_eV_per_atom": 0.73, "dimensions_of_bonding": 3, "is_polar": false, "nearest_neighbours_Å": {"La–Bi": 3.28, "La–La": 3.35}, "neighbours": {"La1": "8 La (2 at 3.35 and 6 at 4.05 Å) and 6 Bi at 3.45 Å", "La2": "5 Bi (2 at 3.28, 1 at 3.52 and 2 at 3.59 Å) and 10 La (4 at 4.05, 4 at 4.15 and 2 at 4.23 Å)", "Bi": "9 La at 3.28 to 3.59 Å"}, "lowest_mixture_of_other_formulas": [{"formula": "La2Bi", "space_group": "I4/mmm", "share_of_atoms": 0.75, "formation_energy_eV_per_atom": -0.93, "structure_is_from": "the Materials Project"}, {"formula": "LaBi", "space_group": "Fm-3m", "share_of_atoms": 0.25, "formation_energy_eV_per_atom": -1.305, "structure_is_from": "the Materials Project"}], "energy_above_that_mixture_meV_per_atom": 12}, "structure": {"cell": {"a": 9.688, "c": 6.7}, "sites": [["La", "4d", "1/3", "2/3", 0], ["La", "6g", 0.2522, 0, 0.25], ["Bi", "6g", 0.6156, 0, 0.25]], "relaxed_in": "r²SCAN+rVV10", "before_relaxation": {"source": "a calculated one from the Materials Project", "space_group": "P6_3/mcm", "cell": {"a": 9.743, "c": 6.751}, "sites": [["La", "4d", "1/3", "2/3", 0], ["La", "6g", 0.2521, 0, 0.25], ["Bi", "6g", 0.6156, 0, 0.25]]}}, "notes_on_the_results": {"notes": ["Learned potentials relaxed some other structures of this formula and put them higher, and DFT didn't calculate them, so one may still be lower. The nearest is in space group Pnma, and is estimated to lie about 15 meV per atom higher.", "The relaxed crystal is itself among the listed phases, one from the Materials Project, and the Materials Project or the COD lists a sample in its space group.", "The magnetic order is undecided, since the lowest states are too close to rank with confidence. DFT often gives a metal weak moments that the real one lacks, so this one's may not be real."]}, "run_times": {"relaxation_and_ground_state": ["r²SCAN+rVV10 single point, 14 runs: from 13 s (16 atoms, 96 k-points, light settings) to 4.9 min (16 atoms, 96 k-points, spin-polarised, light settings) on 4 vCPUs, summing to 31 min.", "r²SCAN+rVV10 single point, 2 runs (32 atoms, spin-polarised): 23 s (48 k-points, light settings) and 3.8 min (144 k-points) on 16 vCPUs.", "r²SCAN+rVV10 relaxation (16 atoms, 96 k-points, spin-polarised, 4 steps): 84 s on 4 vCPUs (AMD EPYC 9R45).", "r²SCAN+rVV10 relaxation (16 atoms, 96 k-points, spin-polarised, 4 steps): 27 s on 16 vCPUs (AMD EPYC).", "r²SCAN+rVV10 single point, 2 runs (32 atoms, 48 k-points, spin-polarised, light settings): 51 to 66 min each on 4 vCPUs (Intel Xeon).", "r²SCAN+rVV10 single point with band energies (16 atoms, 288 k-points, bands at 68 k-points, spin-polarised): 61 s on 16 vCPUs (AMD EPYC).", "r²SCAN+rVV10 single point with density of states (16 atoms, 45 k-points, 360-point k-mesh for the density of states, spin-polarised): 83 s on 4 vCPUs (Intel Xeon 6975P-C).", "r²SCAN+rVV10+SOC single point with density of states (16 atoms, 45 k-points, 360-point k-mesh for the density of states): 27 s on one H100 GPU.", "Together these used 12 vCPU-hours and 27 s of an H100."]}}